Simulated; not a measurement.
{"formula": "C11H8Br2", "space_group": "P2_1", "property": "orbital make-up of the electronic states", "method": {"name": "r²SCAN+rVV10, with Löwdin's projections of the states", "program": "our DFT code", "known_error": "In our tests on 61 crystals, our DFT code and VASP agreed within 0.05 eV on a centre and 1 point on a share nine times in ten, but another choice of orbitals often changes a share by 10 to 60% of itself, and typically moves a centre by 0.1 eV, or by 0.3 for an early metal's d and 0.7 for a metal's p."}, "notes": ["Our DFT code projects the states on free atoms' orbitals, made orthogonal by Löwdin's method, and our own script averages over energy, so counts and shares are approximate.", "A shell's centre is the mean energy of the middle 80% of its filled states, over all its element's atoms, and its marks are the means around their 10% and 90% points. Its count includes its share of the bonds, so a formally empty shell has one too.", "Energies are from the valence-band top, and states are counted down to −12 eV, or −17 for C 2p and Br 4p. A shell may have gaps between its marks, so its centre is a mean and needn't be a level. Weight in a distant band can pull a mark far out, and the centre too.", "The shares of the highest filled and the lowest empty state are means over any states that are degenerate with them. Those within 0.3 eV can differ, since a flatter band nearby can outweigh that state.", "The rest of the states lies in shells that aren't named, such as most elements' outer s, or in no orbital, as between the atoms.", "These states are calculated without spin–orbit coupling, which would split Br 4p.", "The remaining notes are on the crystal's structure and ground state.", "In a crystal of molecules, the gap in r²SCAN+rVV10 was typically 35 to 45% narrower than by G₀W₀ in our tests."], "structure": {"cell": {"a": 4.229, "b": 15.397, "c": 7.763, "beta": 100.48}, "sites": [["C", "2a", 0.0138, 0, 0.2217], ["C", "2a", 0.0377, 0.5518, 0.6399], ["C", "2a", 0.0698, 0.1368, 0.3687], ["C", "2a", 0.1069, 0.8847, 0.939], ["C", "2a", 0.1707, 0.0319, 0.0904], ["C", "2a", 0.2239, 0.1714, 0.2407], ["C", "2a", 0.2298, 0.9751, 0.9477], ["C", "2a", 0.2723, 0.1188, 0.1031], ["C", "2a", 0.3921, 0.0018, 0.8209], ["C", "2a", 0.4597, 0.9477, 0.6868], ["C", "2a", 0.477, 0.4012, 0.4279], ["H", "2a", 0.0697, 0.4335, 0.7812], ["H", "2a", 0.1296, 0.3778, 0.0271], ["H", "2a", 0.1151, 0.8541, 0.8141], ["H", "2a", 0.1599, 0.5258, 0.5402], ["H", "2a", 0.3094, 0.2379, 0.2488], ["H", "2a", 0.3958, 0.147, 0.0061], ["H", "2a", 0.4259, 0.3608, 0.5309], ["H", "2a", 0.4811, 0.0679, 0.8201], ["Br", "2a", 0.0035, 0.7065, 0.4399], ["Br", "2a", 0.3806, 0.8074, 0.1133]], "relaxed_in": "r²SCAN+rVV10", "starting_structure": "a measured one from the Crystallography Open Database"}, "values": {"filled_shells": {"C 2p": {"electrons_per_atom": 3.1, "centre_eV": null, "lower_mark_eV": null, "upper_mark_eV": -1.1}, "H 1s": {"electrons_per_atom": 0.7, "centre_eV": -6.17, "lower_mark_eV": -9.6, "upper_mark_eV": -3.2}, "Br 4p": {"electrons_per_atom": 5.1, "centre_eV": -2.47, "lower_mark_eV": -5.6, "upper_mark_eV": -1.3}}, "shares_within_0.3_eV_of_the_valence_band_top_percent": {"C 2p": 86, "Br 4p": 13, "the rest": 1}, "shares_within_0.3_eV_of_the_conduction_band_bottom_percent": {"C 2p": 86, "Br 4p": 9, "H 1s": 1, "the rest": 5}, "shares_of_the_highest_filled_state_percent": {"C 2p": 86, "Br 4p": 14, "the rest": 1}, "shares_of_the_lowest_empty_state_percent": {"C 2p": 87, "Br 4p": 8, "the rest": 4}}, "ground_state": {"method": "r²SCAN+rVV10", "program": "our DFT code", "energy_above_hull_meV_per_atom": 268, "magnetic_order": "none"}, "notes_on_the_results": {"notes": ["Part of C 2p lies far down, among the s bands, which pull its lower mark down to −11.8 eV, and can pull its centre too, which comes out at −5.29 eV, so neither is given as a value."]}, "run_times": {"this_property": ["Our DFT code, r²SCAN+rVV10 single point with density of states (42 atoms, 72 k-points, 416-point k-mesh for the density of states): 3.3 min on 16 vCPUs (Intel Xeon)."]}}